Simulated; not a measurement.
{"formula": "SiO2", "space_group": "P3_221", "property": "point defect", "of": {"defect": "Ge on Si's site"}, "method": {"name": "HSE06 supercell at one k-point, with the atoms relaxed from where r²SCAN left them after a search in PBEsol, and corrected for its size, with r²SCAN's changes of energy in a larger supercell of 162 atoms", "program": "VASP 6.6.1, with our DFT code for the band gap and the permittivities, and pydefect 0.10.1 for the correction", "known_error": "This sort of defect wasn't checked systematically, but donors' levels deeper than 0.1 eV were 0.3 eV from measured ones on average, and anion vacancies' 0.5 eV; those tests had no larger supercell and no relaxation in the hybrid. This method failed a later check on impurities of many sorts, though it would have passed without the cases in Ge. It missed 11 of 52 measured levels, and we allowed at most a fifth. With each missed one put at a band edge, it was off by 17% of the gap on average, and a guess of mid-gap by 24%. That leaves out 54 more, which it hadn't settled or hadn't been run for. Of the 33 in hosts other than Ge it missed 2, and was off by 9%, against that guess's 24%."}, "notes": ["Charges from +2 to −2 were calculated, in a supercell of 72 atoms whose images lie 9.8 Å apart. There, at one mean-value k-point, away from Γ, VASP relaxed 19 defect structures with PBEsol, and then, with r²SCAN, the best at each charge that the defect held. A relaxation stops, often at its first step in the second functional, once it is predicted to gain under 4 meV more in the first or 8 meV in the second, and that gain is counted. One that runs out of steps may have up to 50 meV left. The size correction (after Kumagai and Oba) uses a static permittivity of 4.4 to 4.6 by axis.", "An electron that might trap itself beside it wasn't sought.", "The remaining notes are on the crystal's structure and ground state.", "The gap in r²SCAN is typically 20 to 30% too narrow, by our tests."], "caution": "Some of these results are doubtful; see the notes after them.", "values": {"stable_charges": null, "transition_levels": null}, "structure": {"cell": {"a": 4.923, "c": 5.418}, "sites": [["Si", "3a", 0.4693, 0, "2/3"], ["O", "6c", 0.1448, 0.7315, 0.5483]], "relaxed_in": "r²SCAN", "starting_structure": "a measured one from the Crystallography Open Database"}, "ground_state": {"method": "r²SCAN", "program": "our DFT code", "energy_above_hull_meV_per_atom": 0, "magnetic_order": "none"}, "notes_on_the_results": {"notes": ["VASP then relaxed the perfect cell and four of the defect's structures in HSE06, on the same lattice. The perfect cell's atoms moved by up to 0.02 Å, which gained 0.05 eV, and the defect's structures were given the same moves beforehand. The valence-band top is the perfect cell's highest level, moved by r²SCAN's step from its k-point to the true top. The gap of 7.81 eV is HSE06's by our DFT code on r²SCAN's structure, plus the 0.03 eV by which relaxing widened it at the cell's k-point.", "With r²SCAN, VASP also relaxed the states that are stable or nearly so in a larger supercell, of 162 atoms whose images lie 13.8 Å apart, and corrected them likewise. That changed their energies by 0.00 eV at +1, 0.00 eV at 0, −0.05 eV at −1 and +0.31 eV at −2. HSE06 wasn't run in that cell, and its energies at those charges are given the same changes. A still larger cell might move a level by up to as much again, either way.", "Its levels in HSE06 aren't settled, since the study in r²SCAN, with self-interaction taken out, traps a hole on it, and the hybrid binds it less than that study does, and by under 0.6 eV if at all, starting from a structure from that study.", "Counting from the valence-band top, the study from r²SCAN's energies, in HSE06's gap of 7.78 eV on r²SCAN's structure, has (+1/0) at 0.74 eV; (0/−2) at 6.82 eV. That study's energy at a charge of +1 isn't plain r²SCAN's, whose self-interaction tends to spread a carrier. The trapped hole's energy is taken from its orbital, as calculated in the same structure without that carrier. Not all of that study's levels are settled.", "These further numbers aren't settled. By HSE06's own states, at +1, 0, −1 and −2, (+1/0) lies 0.36 eV inside the valence band, and (0/−2) lies 1.00 eV below the conduction-band bottom."]}, "run_times": {"this_property": ["Our DFT code, r²SCAN single point (9 atoms, 5×5×5 k-mesh): 3 s on 4 vCPUs (AMD EPYC).", "Our DFT code, HSE06 single point with band energies (9 atoms, 4×4×4 k-mesh, bands at 3 k-points): 11 s on 16 vCPUs (AMD EPYC).", "Our DFT code, r²SCAN single point with band energies (9 atoms, 180 k-points, bands at 4 k-points): 4 s on 4 vCPUs (AMD EPYC).", "Our DFT code, r²SCAN DFPT Γ-point phonons, permittivity and Born charges with their ground state (9 atoms, 5×5×5 k-mesh, 5×5×5 k-mesh for the density and further k-points of its own for the field's response): 11 s on 16 vCPUs (AMD EPYC).", "pydefect, finite-size charge corrections, 29 runs: 2 to 4 s each on 4 vCPUs, summing to 88 s.", "Its runs, timed or not, include those on the perfect crystal, and the semilocal search for the defect's structures."]}}